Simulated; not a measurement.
{"formula": "K4Nb6O17", "space_group": "Pnma", "property": "the optical frequencies, with the atoms that move in each", "method": {"name": "lattice dynamics at Γ, starting from the crystal as relaxed in PBE+D3", "program": "our DFT code", "run_in": "PBE+D3", "as_run": ["Our DFT code calculated the vibrations at Γ by perturbation theory in PBE+D3, for the relaxed crystal."], "in_general": "The harmonic frequencies at the zone centre of the primitive cell are calculated in the ground state's own method and magnetic order, for a metal or an insulator. They leave out the longitudinal shift, anharmonicity and the rest of the zone, so they can't show that a crystal is stable. Against 15 or more crystals' measurements, r²SCAN's and HSE06's highest frequency was typically 2 or 3% off, more if soft. Our DFT code gives the force constants, or VASP the forces on displaced atoms, from which our own scripts take them. The scripts impose the crystal's symmetry and the acoustic sum rule, and find the modes."}, "notes": ["Our DFT code calculated the vibrations at Γ by perturbation theory in PBE+D3, for the relaxed crystal."], "caution": "Some of these results are doubtful; see the notes after them.", "structure": {"cell": {"a": 33.032, "b": 7.843, "c": 6.501}, "sites": [["K", "4c", 0.0194, 0.25, 0.2197], ["K", "4c", 0.0838, 0.25, 0.6682], ["K", "4c", 0.2176, 0.25, 0.3476], ["K", "4c", 0.2807, 0.25, 0.8455], ["Nb", "4c", 0.4052, 0.25, 0.3574], ["Nb", "4c", 0.4518, 0.25, 0.814], ["Nb", "8d", 0.1257, 0.0068, 0.2349], ["Nb", "8d", 0.175, 0.0023, 0.792], ["O", "4c", 0.0044, 0.25, 0.6287], ["O", "4c", 0.1199, 0.25, 0.2103], ["O", "4c", 0.1698, 0.25, 0.7743], ["O", "4c", 0.3422, 0.25, 0.2817], ["O", "4c", 0.3803, 0.25, 0.696], ["O", "4c", 0.4298, 0.25, 0.1055], ["O", "4c", 0.4551, 0.25, 0.5102], ["O", "8d", 0.0675, 0.5112, 0.3062], ["O", "8d", 0.1083, 0.5118, 0.9096], ["O", "8d", 0.1487, 0.0038, 0.4953], ["O", "8d", 0.1796, 0.5025, 0.0903], ["O", "8d", 0.226, 0.5241, 0.7071]], "relaxed_in": "PBE+D3", "starting_structure": "a measured one from the Crystallography Open Database"}, "values": {"lowest_optical_vibration_at_Γ_in_cm⁻¹": 17, "highest_vibration_at_Γ_without_the_longitudinal_shift_in_cm⁻¹": 900}, "notes_on_the_results": {"notes": ["Optical vibrations at Γ in cm⁻¹, each with the element that has the largest share of its kinetic energy: 17 (58% Nb), 21 (59% Nb), 21 (59% Nb), 22 (60% Nb), 29 (62% Nb), 31 (64% Nb), 40 (58% Nb), 43 (60% Nb), 58 (52% Nb), 68 (60% Nb), 68 (65% Nb), 68 (66% Nb), 69 (76% K), 69 (68% Nb), 70 (76% K), 71 (54% K), 71 (97% K), 72 (85% K), 74 (62% K), 74 (80% K), 74 (59% K), 78 (83% Nb), 79 (81% Nb), 80 (64% Nb), 80 (58% K), 80 (66% Nb), 81 (67% K), 84 (47% K), 85 (48% Nb), 85 (75% K), 89 (50% K), 91 (69% K), 92 (48% K), 92 (66% K), 93 (56% Nb), 93 (66% K), 94 (53% Nb), 95 (74% K), 95 (59% K), 96 (90% K), 97 (60% K), 97 (48% K), 97 (49% K), 98 (70% K), 99 (91% K), 102 (83% K), 102 (87% K), 103 (84% K), 104 (84% K), 105 (41% Nb), 107 (62% K), 108 (84% K), 108 (42% K), 109 (78% K), 110 (82% K), 111 (78% K), 111 (79% K), 112 (75% K), 112 (69% K), 113 (62% O), 113 (72% O), 114 (47% O), 114 (65% O), 118 (71% K), 118 (72% K), 120 (57% K), 122 (43% K), 124 (75% K), 124 (75% K), 128 (71% K), 130 (56% Nb), 130 (55% Nb), 132 (47% Nb), 132 (48% Nb), 137 (47% K), 139 (43% K), 139 (51% K), 139 (45% K), 143 (63% O), 143 (42% K), 143 (66% K), 144 (74% O), 146 (45% O), 149 (52% O), 150 (48% O), 154 (65% O), 154 (62% O), 155 (65% O), 156 (59% O), 158 (57% O), 158 (40% O), 160 (46% O), 160 (56% O), 166 (51% K), 166 (54% O), 166 (36% O), 167 (70% O), 168 (79% O), 169 (74% O), 169 (81% O), 172 (38% K), 179 (77% O), 180 (63% O), 180 (65% O), 180 (73% O), 181 (72% O), 184 (76% O), 185 (61% O), 186 (78% O), 186 (60% O), 187 (58% O), 187 (78% O), 188 (80% O), 194 (79% O), 197 (68% O), 198 (84% O), 199 (83% O), 202 (57% O), 202 (57% O), 205 (54% O), 205 (54% O), 206 (60% O), 206 (61% O), 206 (52% Nb), 208 (59% O), 208 (52% O), 210 (49% O), 211 (70% Nb), 211 (66% Nb), 211 (66% Nb), 212 (65% Nb), 212 (49% Nb), 214 (67% O), 214 (45% Nb), 218 (73% O), 218 (69% O), 221 (72% O), 222 (87% O), 222 (88% O), 226 (87% O), 227 (86% O), 234 (85% O), 235 (76% O), 238 (61% O), 238 (71% O), 239 (79% O), 239 (56% O), 240 (71% O), 240 (75% O), 242 (59% O), 244 (53% O), 248 (88% O), 249 (86% O), 259 (67% O), 259 (64% O), 259 (66% O), 259 (72% O), 260 (65% O), 260 (69% O), 260 (58% O), 260 (62% O), 261 (65% O), 262 (61% O), 263 (73% O), 263 (71% O), 270 (88% O), 270 (89% O), 270 (88% O), 270 (89% O), 278 (78% O), 279 (80% O), 280 (78% O), 280 (80% O), 285 (82% O), 286 (84% O), 286 (79% O), 286 (80% O), 294 (66% O), 294 (67% O), 294 (70% O), 295 (70% O), 299 (88% O), 299 (86% O), 301 (88% O), 301 (89% O), 303 (94% O), 303 (94% O), 304 (94% O), 304 (94% O), 308 (79% O), 308 (79% O), 310 (75% O), 310 (75% O), 323 (73% O), 324 (71% O), 324 (73% O), 324 (71% O), 337 (89% O), 337 (90% O), 337 (88% O), 337 (88% O), 357 (62% O), 357 (62% O), 362 (96% O), 362 (69% O), 363 (66% O), 363 (97% O), 364 (97% O), 365 (97% O), 372 (62% Nb), 373 (52% Nb), 373 (52% Nb), 374 (53% Nb), 381 (79% O), 384 (70% O), 385 (69% O), 385 (70% O), 387 (91% O), 387 (91% O), 388 (90% O), 388 (91% O), 411 (77% O), 411 (77% O), 412 (75% O), 412 (77% O), 433 (97% O), 433 (97% O), 435 (97% O), 435 (97% O), 440 (89% O), 440 (89% O), 441 (89% O), 442 (88% O), 449 (83% O), 453 (89% O), 453 (89% O), 454 (89% O), 487 (81% O), 487 (82% O), 489 (94% O), 489 (92% O), 490 (93% O), 490 (93% O), 490 (80% O), 491 (80% O), 509 (90% O), 512 (94% O), 513 (94% O), 513 (94% O), 513 (94% O), 516 (93% O), 517 (91% O), 519 (93% O), 521 (90% O), 523 (93% O), 528 (90% O), 528 (90% O), 536 (92% O), 537 (91% O), 539 (92% O), 539 (91% O), 548 (86% O), 549 (86% O), 549 (87% O), 549 (87% O), 551 (89% O), 558 (88% O), 558 (88% O), 559 (90% O), 559 (89% O), 564 (87% O), 565 (86% O), 566 (86% O), 574 (90% O), 575 (89% O), 580 (89% O), 580 (90% O), 592 (92% O), 592 (92% O), 592 (92% O), 592 (92% O), 624 (89% O), 625 (89% O), 625 (89% O), 625 (89% O), 630 (87% O), 630 (87% O), 631 (87% O), 631 (87% O), 679 (92% O), 706 (93% O), 706 (93% O), 709 (94% O), 757 (88% O), 757 (88% O), 780 (88% O), 780 (88% O), 795 (93% O), 810 (94% O), 810 (94% O), 811 (95% O), 839 (91% O), 855 (85% O), 855 (85% O), 860 (94% O), 860 (94% O), 862 (86% O), 862 (86% O), 862 (94% O), 862 (94% O), 868 (99% O), 868 (99% O), 869 (99% O), 869 (99% O), 882 (94% O), 882 (86% O), 882 (91% O), 886 (95% O), 886 (95% O), 895 (88% O), 900 (85% O). In a polar crystal these are the transverse frequencies.", "The lowest frequency is too near zero to tell whether the crystal would distort, since for such a vibration a real one under 20 cm⁻¹ can't be told from an imaginary one.", "Each element's frequency in cm⁻¹, if one of its atoms moved in every primitive cell, all in step, with the other atoms held, as a root mean square over sites and directions: K 120, Nb 299 and O 466. The root mean square of all the frequencies at Γ, with the three acoustic ones as zero, is 399 cm⁻¹."], "on_the_method": {"caveats": ["The lowest frequency is too near zero to tell whether the crystal would distort, since for such a vibration a real one under 20 cm⁻¹ can't be told from an imaginary one."]}}, "run_times": {"this_calculation": ["Our DFT code, PBE+D3 DFPT Γ-point phonons with their ground state (108 atoms, 12 k-points): 11 h on 16 vCPUs (Intel Xeon)."]}}